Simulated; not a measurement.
{"formula": "BaSrCaWO6", "space_group": "P-1", "property": "electronic permittivity and Born charges", "method": {"name": "HSE06 perturbation theory, with the ions held, on the structure from r²SCAN", "program": "dft", "known_error": "In our tests of HSE06 on 19 crystals without moments, the electronic permittivity was typically 2% from the measured one, and at worst 35% too low."}, "notes": ["The indices and the reflectance, at normal incidence, hold well below the gap and above the vibrations, and the polarisability is by Clausius and Mossotti's relation. A single permittivity is a mean over directions, and the single index and the reflectance follow from the mean electronic permittivity. The principal indices are listed lowest first, and the birefringence is their spread.", "Tensors have x along a and y in the plane of a and b, and a Born tensor is that of the atom at its site's listed position, with a row for each direction of the field. An element's sites are numbered in the structure's order.", "The structure's stability wasn't tested in HSE06.", "The values leave out spin–orbit coupling.", "The remaining notes are on the crystal's structure and ground state.", "In a wide-gap oxide of Ti, V, Nb, Ta, Mo or W, the gap in r²SCAN is typically 0 to 15% below the measured edge of absorption, by our tests."], "caution": "Some of these results are doubtful; see the notes after them.", "structure": {"cell": {"a": 5.884, "b": 5.885, "c": 8.31, "alpha": 90.38, "beta": 90.29, "gamma": 89.8}, "sites": [["Ba", "2i", 0.004, 0.5146, 0.7498], ["Sr", "2i", 0.498, 0.0227, 0.7505], ["Ca", "1a", 0, 0, 0], ["Ca", "1h", 0.5, 0.5, 0.5], ["W", "1b", 0, 0, 0.5], ["W", "1e", 0.5, 0.5, 0], ["O", "2i", 0.0675, -0.0166, 0.2731], ["O", "2i", 0.2053, 0.2516, 0.5217], ["O", "2i", 0.2432, 0.3003, 0.985], ["O", "2i", 0.2518, 0.7982, 0.5439], ["O", "2i", 0.3077, 0.7606, 0.9581], ["O", "2i", 0.4515, 0.5401, 0.2274]], "relaxed_in": "r²SCAN", "starting_structure": "a calculated one from the Materials Project"}, "values": {"electronic_permittivity": 3.88, "refractive_index": 1.97, "principal_refractive_indices": [1.967, 1.968, 1.976], "birefringence": 0.01, "reflectance_below_the_gap": 0.107, "electronic_polarisability_Å3_per_formula_unit": 16.8, "electronic_permittivity_tensor": [[3.89, 0.01, 0.01], [0.01, 3.88, 0.01], [0.01, 0.01, 3.87]], "born_charges_e": [{"site": "Ba", "mean": 2.7, "tensor": [[2.72, -0.07, 0.06], [-0.05, 2.65, -0.04], [-0.07, -0.05, 2.74]]}, {"site": "Sr", "mean": 2.56, "tensor": [[2.62, 0.16, 0.09], [0.17, 2.59, 0.02], [-0.07, 0.12, 2.48]]}, {"site": "Ca1", "mean": 3.0, "tensor": [[2.95, 0.21, -0.22], [-0.1, 3.06, 0.09], [0.23, -0.06, 2.98]]}, {"site": "Ca2", "mean": 3.01, "tensor": [[3.09, -0.08, -0.25], [0.15, 2.94, 0.04], [0.14, -0.17, 2.99]]}, {"site": "W1", "mean": 7.04, "tensor": [[6.91, -0.03, 0.01], [0.07, 7.16, -0.01], [0.15, 0.05, 7.06]]}, {"site": "W2", "mean": 7.06, "tensor": [[7.22, -0.03, -0.07], [-0.14, 6.92, 0.12], [0.1, 0.04, 7.04]]}, {"site": "O1", "mean": -2.54, "tensor": [[-1.82, 0.02, 0.48], [0.04, -1.82, -0.1], [0.48, -0.08, -3.98]]}, {"site": "O2", "mean": -2.57, "tensor": [[-2.66, -1.06, -0.12], [-1.22, -3.23, -0.24], [-0.2, -0.23, -1.83]]}, {"site": "O3", "mean": -2.57, "tensor": [[-3.29, -1.19, -0.09], [-1.05, -2.59, -0.09], [-0.15, -0.04, -1.82]]}, {"site": "O4", "mean": -2.54, "tensor": [[-3.09, 1.03, -0.29], [1.1, -2.71, 0.29], [-0.35, 0.29, -1.81]]}, {"site": "O5", "mean": -2.54, "tensor": [[-2.59, 1.09, -0.27], [1.05, -3.23, 0.34], [-0.31, 0.35, -1.79]]}, {"site": "O6", "mean": -2.56, "tensor": [[-1.97, -0.01, 0.41], [-0.02, -1.7, -0.3], [0.36, -0.29, -4.01]]}]}, "ground_state": {"method": "r²SCAN", "program": "dft", "energy_above_hull_meV_per_atom": 14, "magnetic_order": "none"}, "notes_on_the_results": {"notes": ["Those differ slightly, which adds to the error of any difference between the runs, and can by itself fail a check.", "The field's k-mesh was a little too coarse. So HSE06's response is corrected by two thirds of the change that r²SCAN shows from that mesh to a converged one, since HSE06's electronic permittivity changed by about that share in our tests. Uncorrected, the mean electronic permittivity is 3.82."]}, "run_times": {"this_property": ["HSE06 single point (20 atoms, 8 k-points): 33 s on 16 vCPUs (Intel Xeon).", "HSE06 DFPT permittivity and Born charges with their ground state (20 atoms, 8 k-points): 5.4 min on 16 vCPUs (Intel Xeon).", "r²SCAN DFPT permittivity and Born charges with their ground state (20 atoms, 8 k-points): 49 s on 16 vCPUs (Intel Xeon).", "r²SCAN DFPT permittivity and Born charges with their ground state (20 atoms, 36 k-points, further k-points of its own for the field's response): 42 s on 16 vCPUs (Intel Xeon).", "Together these used 2.0 vCPU-hours."]}}